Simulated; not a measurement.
{"formula": "Au2GeV2Se4", "space_group": "P2_1/c", "property": "Bader charges", "method": {"name": "r²SCAN+rVV10, with Bader's analysis of the density", "program": "our DFT code", "known_error": "In our tests on over 100 crystals, our DFT code's and VASP's mean charges of an element differed by 0.01 e in the median, and by about 0.3 e at most, in perchlorates, where our DFT code's match a calculation with all the electrons."}, "notes": ["A Bader charge is not an oxidation state: in a salt it's usually smaller, and in an alloy it also counts how the atoms share the space.", "Our own script averages the atoms' charges, and gives any maximum of the density on a bond between two like atoms of a non-metal or metalloid to those atoms.", "Electrons between the atoms, as in an electride, count as an atom's unless the density has a maximum there.", "The values leave out spin–orbit coupling.", "The remaining notes are on the crystal's structure and ground state.", "r²SCAN+rVV10 can give a metal moments that are too large, or that the real one lacks, and can choose the wrong order."], "values": {"mean_charges_e": {"Au": -0.26, "Ge": 0.62, "V": 1.33, "Se": -0.69}, "mean_basin_volumes_Å3": {"Au": 22.1, "Ge": 14.9, "V": 10.0, "Se": 24.0}}, "structure": {"cell": {"a": 17.829, "b": 6.773, "c": 5.798, "beta": 90.03}, "sites": [["Au", "4e", 0.0964, 0.1545, 0.4543], ["Au", "4e", 0.0977, 0.569, 0.3807], ["Ge", "4e", 0.0192, 0.6254, 0.7606], ["V", "4e", 0.3279, 0.6284, 0.7528], ["V", "4e", 0.3285, 0.1231, 0.7517], ["Se", "4e", 0.2409, 0.6259, 0.4208], ["Se", "4e", 0.2419, 0.124, 0.4155], ["Se", "4e", 0.4144, 0.1223, 0.4139], ["Se", "4e", 0.4146, 0.6277, 0.4232]], "relaxed_in": "r²SCAN+rVV10", "starting_structure": "a calculated one from the Alexandria database"}, "ground_state": {"method": "r²SCAN+rVV10", "program": "our DFT code", "energy_above_hull_meV_per_atom": 100, "magnetic_order": "ferromagnetic"}, "notes_on_the_results": {"notes": ["The remaining notes are on the crystal's structure and ground state.", "The crystal's relaxation began in space group P3m1 with 9 atoms in the primitive cell, and didn't keep that symmetry."]}, "run_times": {"this_property": ["Our DFT code, r²SCAN+rVV10 single point with Bader charges (36 atoms, 144 k-points, spin-polarised): 21 min on 16 vCPUs (Intel Xeon)."]}}